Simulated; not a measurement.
{"formula": "Pb2WF8", "space_group": "P-1", "property": "a calculation that gave no result", "of": {"calculation": "the peeling of one layer"}, "method": {"name": "the peeling of one layer, for the crystal as relaxed in r²SCAN+U+rVV10 (U = 3 eV on W)", "program": "The DFT code for the ground state"}, "notes": ["The remaining notes are on the crystal's structure and ground state.", "The magnetic orders were compared without spin–orbit coupling, which is strong on W, and can change which is lowest.", "r²SCAN+U+rVV10 can choose the wrong magnetic order, or give one to a crystal that really has none."], "caution": "Some of these results are doubtful; see the notes after them.", "structure": {"cell": {"a": 4.674, "b": 5.149, "c": 7.247, "alpha": 108.79, "beta": 105.21, "gamma": 94.09}, "sites": [["Pb", "2i", 0.3244, 0.3305, 0.6507], ["W", "1a", 0, 0, 0], ["F", "2i", 0.2327, -0.0011, 0.2801], ["F", "2i", 0.2589, 0.8063, 0.852], ["F", "2i", 0.2411, 0.5991, 0.4498], ["F", "2i", 0.2288, 0.3562, 0.0358]], "relaxed_in": "r²SCAN+U+rVV10 (U = 3 eV on W)", "starting_structure": "a calculated one from the Alexandria database"}, "ground_state": {"method": "r²SCAN+U+rVV10", "program": "dft", "energy_above_hull_meV_per_atom": 0, "magnetic_order": "antiferromagnetic", "kind_of_order_is_decided_in_this_method": false}, "notes_on_the_results": {"notes": ["Those differ slightly, which adds to the error of any difference between the runs, and can by itself fail a check.", "One of the crystal's layers was to be taken out into vacuum, but its electrons with a U went into other orbitals than they fill in the crystal.", "The remaining notes are on the crystal's structure and ground state.", "The crystal's relaxation moved far from the starting structure.", "The magnetic order is undecided, since the lowest states are too close to rank with confidence.", "The gap depends on the order: in r²SCAN+U+rVV10 and on the same k-points, another state, with a net moment of 2.0 μB per formula unit, has a gap that is 0.18 eV narrower.", "The gap in r²SCAN+U+rVV10 may be too narrow, but a U on Mo or W can also open a gap in a crystal that is really a metal."]}, "run_times": {"this_calculation": ["r²SCAN+U+rVV10 single point, 2 runs (22 atoms, spin-polarised): 11 s (54 k-points) and 49 s (9 k-points, cell with vacuum) on 16 vCPUs (Intel Xeon).", "r²SCAN+U+rVV10 single point (22 atoms, 9 k-points, spin-polarised, cell with vacuum): 4.2 min on 16 vCPUs (Intel Xeon).", "Together these used 82 vCPU-minutes."]}}